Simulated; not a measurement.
{"formula": "CsRbMoSeS2", "space_group": "C2/m", "property": "refractive index and optical absorption", "method": {"name": "r²SCAN+rVV10 by independent particles, moved to HSE06's gap, without excitons, local fields, phonons or spin–orbit coupling", "program": "dft", "known_error": "We have no test on magnets, and in our tests on 54 other crystals with direct gaps over 1.2 eV, it missed the refractive index measured below the gap by 3% on average."}, "notes": ["The onsets share the error of HSE06's gap. In our one test on a magnet of a 4d or 5d metal HSE06's gap was about 2 eV wider than the measured one, and in 44 magnetic insulators of 3d metals it missed by 0.7 eV on average.", "Coordinates of k are in the reciprocal axes of the conventional cell.", "The remaining notes are on the crystal's structure and ground state.", "Without a U, the gap in r²SCAN+rVV10 of a compound with moments on an open d shell can be several times too narrow.", "r²SCAN+rVV10 can choose the wrong magnetic order, or give one to a crystal that really has none."], "caution": "Some of these results are doubtful; see the notes after them.", "structure": {"cell": {"a": 13.782, "b": 7.121, "c": 10.055, "beta": 126.44}, "sites": [["Cs", "4i", 0.2127, 0, 0.8276], ["Rb", "4i", 0.4221, 0, 0.6441], ["Mo", "4i", 0.1082, 0, 0.1652], ["Se", "4i", 0.1115, 0, 0.4037], ["S", "4g", 0, 0.2543, 0], ["S", "4i", 0.2965, 0, 0.2377]], "relaxed_in": "r²SCAN+rVV10", "starting_structure": "a calculated one from the Open Quantum Materials Database"}, "values": {"refractive_index_at_long_wavelengths": 2.29, "electronic_permittivity": 5.25, "refractive_index_at_589_nm": 2.6, "refractive_index_at_589_nm_by_polarisation": {"along b": 2.02, "at 20° from a": 2.24, "at 57° from c": 3.35}, "birefringence_at_long_wavelengths": 0.321, "birefringence_at_589_nm": 1.325, "abbe_number": null, "onset_of_direct_absorption_at_1_per_μm_eV": 1.32, "onset_above_band_gap_eV": 0.04, "onset_of_direct_absorption_at_10_per_μm_eV": 1.43, "direct_absorption_at_589_nm_per_μm": 2.5, "efficiency_of_an_ideal_solar_cell_0.5_μm_thick_by_direct_absorption_percent": 28.8}, "ground_state": {"method": "r²SCAN+rVV10", "program": "dft", "energy_above_hull_meV_per_atom": 31, "magnetic_order": "antiferromagnetic"}, "notes_on_the_results": {"notes": ["Every transition is moved up by 0.74 eV, which makes the least direct gap 1.32 eV, as in HSE06. The band gap in HSE06 is 1.28 eV, and without phonons nothing is absorbed between the two.", "The transition across r²SCAN+rVV10's least direct gap, at the zone-boundary point k = (1, 0, −0.5), is weak: its Kane energy 2|p|²/m is 0.05 eV, as a mean over polarisations. The first transition at that point whose mean Kane energy is 1 eV or more lies 2.61 eV higher.", "The polarisations' onsets lie close together: their spread, from where one reaches 1 per μm to where all do, is 0.04 eV.", "Up to 8 eV, the mean ε₂, smoothed by 0.1 eV, has 8 peaks, of which the lowest in energy and the most prominent are 2.6 at 1.5 eV, 6.1 at 4.0 eV, 6.7 at 4.6 eV and 4.9 at 5.9 eV.", "Light of 589 nm lies above the direct gap, so the index there is the real part of a complex one, which we haven't tested and which can change fast with the wavelength. The mean index doesn't rise from 656 nm to 486, where it is 2.27 and 2.26, so it has no Abbe number.", "Sunlight (AM1.5G) offers 36.5 mA/cm² above the band gap of 1.28 eV, of which a film 500 nm thick on a mirror, with no reflection at its front, absorbs 32.0. With only the radiative loss of a perfect absorber with that gap, a film's efficiency would be 28.8%. That is as uncertain as the absorption near the edge.", "The shift exceeds the gap that it corrects, so the strength of the absorption near the edge is uncertain. Where that absorption is strong, the index is uncertain too, even at long wavelengths. In a magnet one shift for all transitions is crude, and those within an ion's own shell, which colour many such crystals, are missing.", "HSE06 can hold up moments and open a false gap in a compound of a 4d or 5d metal that is really a metal, as many ruthenates and molybdates are.", "The remaining notes are on the crystal's structure and ground state.", "The crystal's relaxation began in space group P-1 with 12 atoms in the primitive cell, and ended within 0.03 Å of the higher symmetry of space group C2/m."]}, "run_times": {"this_property": ["HSE06 single point with band energies (12 atoms, 18 k-points, bands at 7 k-points, spin-polarised): 88 s on 16 vCPUs (Intel Xeon).", "r²SCAN+rVV10 single point with independent-particle optics (12 atoms, 108 k-points, 54-point k-mesh for the optics, 139 bands, k·p interpolation between the k-points, spin-polarised): 2.3 min on 16 vCPUs (Intel Xeon).", "r²SCAN+rVV10 single point with independent-particle optics (12 atoms, 108 k-points, 1 k-point for the optics, 30 empty bands, spin-polarised): 3.8 min on 16 vCPUs (Intel Xeon).", "Together these used 2.0 vCPU-hours."]}}